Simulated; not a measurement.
{"formula": "Hg2I3Cl", "space_group": "Pmm2", "property": "spin–orbit splittings at the band edges", "method": {"name": "r²SCAN with spin–orbit coupling", "program": "dft", "known_error": "In our tests on 11 semiconductors with no atom heavier than tellurium, r²SCAN's split-off energies were typically 5% under the measured ones (in Carrier and Wei, arXiv:cond-mat/0403409), while its gaps are usually too narrow, and its spin splittings have had only one test against measurement (Sakano et al., arXiv:1205.3005)."}, "notes": ["The bands, and so the gap, were made self-consistent with spin–orbit coupling, with no atom moved.", "Coordinates of k are in the reciprocal axes of the conventional cell.", "The remaining notes are on the crystal's structure and ground state.", "The gap of a halide in r²SCAN+rVV10 is typically 25 to 35% too narrow, by our tests.", "With spin–orbit coupling a gap in r²SCAN+rVV10 is usually too narrow, so it needn't be nearer the real one than the gap without."], "caution": "The crystal's structure or ground state is in some doubt; see the notes after the results.", "structure": {"cell": {"a": 4.332, "b": 4.441, "c": 11.464}, "sites": [["Hg", "1a", 0, 0, 0], ["Hg", "1d", 0.5, 0.5, 0.4642], ["I", "1b", 0, 0.5, 0.309], ["I", "1b", 0, 0.5, 0.8521], ["I", "1c", 0.5, 0, 0.617], ["Cl", "1c", 0.5, 0, 0.1199]], "relaxed_in": "r²SCAN+rVV10", "starting_structure": "a calculated one from the Open Quantum Materials Database"}, "values": {"r²SCAN_gap_without_the_coupling_eV": 1.29, "r²SCAN_gap_with_the_coupling_eV": 1.08, "valence_top_at": "Γ", "conduction_bottom_at": "near k = (0.01, 0, 0)", "valence_spin_splitting_meV": 0, "valence_spin_splitting_coefficient_α_eV_Å": 0.07, "conduction_spin_splitting_meV": 12, "conduction_spin_splitting_coefficient_α_eV_Å": 0.41}, "ground_state": {"method": "r²SCAN+rVV10", "program": "dft", "energy_above_hull_meV_per_atom": 26, "magnetic_order": "none"}, "notes_on_the_results": {"notes": ["Without the coupling, neither edge is a threefold level that lies clear of the other bands, so no split-off energy is given.", "Spins at the valence edge: the band's two branches lie within 1 meV of each other. Near Γ they part by 2αk, with a linear coefficient α of 0.07 eV Å along [1 0 0], 0.05 along [0 1 0], and next to nothing at right angles to both. The spins circle round the point at right angles to k, in Rashba's pattern. Their component along any one axis makes up at most 68% of their squared length, with each direction of k weighted by its splitting squared. Rashba's pattern makes up 96% of the spins' squared length, with the same weights.", "Spins at the conduction edge: the band's two branches lie 12 meV apart. The edge lies 0.015 Å⁻¹ from Γ, where time reversal makes them meet, and 2.3 meV lower than the band there. Near Γ they part by 2αk, with a linear coefficient α of 0.41 eV Å across [0 0 1] and next to nothing along it. The spins circle round the point at right angles to k, in Rashba's pattern. Their component along any one axis makes up at most 54% of their squared length, with each direction of k weighted by its splitting squared. Rashba's pattern makes up 100% of the spins' squared length, with the same weights.", "The remaining notes are on the crystal's structure and ground state.", "The crystal's relaxation moved far from the starting structure."]}, "run_times": {"this_property": ["r²SCAN single point, 2 runs (6 atoms): 8 s (48 k-points) and 15 s (196 k-points) on 4 vCPUs (Intel Xeon).", "r²SCAN single point with band energies, 2 runs (6 atoms, 48 k-points): 12 s (bands at 4 k-points) and 24 s (bands at 84 k-points) on 4 vCPUs (Intel Xeon).", "r²SCAN+SOC single point with band energies (6 atoms, 48 k-points, with a search for the band edges over many further k-points): 39 s on 16 vCPUs (Intel Xeon).", "Together these used 14 vCPU-minutes."]}}